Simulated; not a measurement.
{"material": "amorphous Si₅₀Al₂₅Ti₂₅ oxide", "nominal_atomic_percent": {"Al": 8.7, "O": 65.22, "Si": 17.39, "Ti": 8.7}, "how_its_cells_were_made": "The learned potential PET-MAD-S 1.6 cooled 6 melts of about 100 atoms (starting temperature 3700 to 4200 K) at 81 to 93 K/ps, with its pressure corrected to DFT's, to 45% of their starting temperature, and then to 300 K in a few ps. VASP, in r²SCAN+rVV10 without spin, then relaxed each glass's atoms and volume at 0 K. Springs kept the hot anions from pairing. So fast a quench leaves more disorder than a real glass has, and the composition may really crystallise or unmix.", "cell": "Number 1 of 6. One cell's values scatter about the glass's.", "atoms_in_the_cell": {"Al": 8, "O": 64, "Si": 17, "Ti": 9}, "structure": {"method": "A learned potential's quench, last relaxed in r²SCAN+rVV10 by our DFT code.", "cubic_cell_side_angstrom": 10.838, "positions_angstrom": {"Al": [[4.07, 1.5, 7.07], [9.0, 10.31, 1.66], [7.87, 7.55, 0.86], [0.27, 8.28, 8.02], [4.84, 6.88, 0.63], [1.99, 6.85, 2.38], [4.52, 10.44, 9.29], [6.73, 4.99, 10.38]], "O": [[3.71, 0.79, 1.53], [0.1, 5.13, 6.18], [4.25, 0.32, 5.82], [3.8, 6.24, 2.01], [6.59, 6.69, 0.05], [2.68, 5.22, 6.55], [9.49, 3.82, 8.63], [9.37, 8.5, 8.2], [6.88, 0.91, 5.78], [7.76, 4.13, 0.7], [5.07, 2.02, 3.9], [0.33, 7.83, 6.33], [0.21, 2.32, 2.3], [3.58, 7.34, 10.26], [3.74, 3.41, 1.89], [8.11, 7.09, 2.48], [10.38, 9.31, 1.28], [2.4, 4.94, 10.33], [0.01, 3.08, 10.65], [1.19, 6.5, 8.3], [6.98, 4.46, 8.78], [9.18, 1.16, 0.91], [4.17, 9.35, 7.96], [1.15, 9.82, 7.87], [2.38, 9.38, 5.14], [10.35, 8.81, 4.04], [7.66, 9.36, 0.97], [4.05, 4.49, 4.1], [1.26, 7.29, 3.91], [3.76, 2.58, 10.37], [1.52, 0.21, 2.81], [5.25, 8.4, 1.44], [0.03, 1.47, 8.63], [1.79, 5.09, 2.73], [10.42, 2.8, 4.86], [4.97, 4.93, 10.78], [6.81, 6.43, 4.63], [2.71, 1.29, 8.07], [9.46, 6.52, 4.73], [5.38, 0.97, 8.15], [0.69, 8.32, 9.84], [2.92, 10.38, 10.16], [7.6, 2.24, 3.11], [5.61, 10.43, 10.62], [2.34, 8.8, 2.13], [9.32, 7.22, 0.0], [5.94, 2.15, 0.91], [4.31, 3.13, 6.21], [0.03, 0.22, 4.84], [0.96, 6.94, 0.93], [6.11, 10.69, 2.54], [0.93, 0.66, 0.25], [7.74, 2.0, 8.02], [7.33, 10.16, 7.91], [8.67, 10.63, 3.37], [8.19, 4.04, 6.39], [2.44, 2.35, 4.49], [5.05, 8.2, 5.48], [8.52, 4.62, 3.66], [8.69, 9.59, 5.84], [7.18, 7.67, 6.94], [5.28, 5.76, 6.6], [4.16, 4.2, 8.43], [1.17, 3.85, 8.25]], "Si": [[6.88, 0.79, 7.41], [3.34, 4.77, 2.65], [10.76, 1.82, 0.81], [6.08, 7.03, 5.93], [8.18, 8.93, 7.26], [3.94, 2.94, 4.55], [3.77, 4.16, 9.98], [9.55, 10.13, 4.63], [4.32, 2.19, 1.01], [10.65, 8.01, 0.34], [10.8, 7.41, 4.88], [10.82, 3.03, 9.01], [1.23, 5.17, 7.3], [8.14, 6.18, 3.76], [6.01, 9.77, 1.19], [4.14, 4.7, 6.92], [8.05, 3.6, 7.95]], "Ti": [[6.56, 1.0, 3.92], [2.36, 10.49, 1.14], [1.98, 6.71, 10.07], [3.92, 9.45, 6.2], [0.76, 1.77, 3.95], [7.64, 2.51, 1.34], [1.41, 9.44, 3.72], [9.54, 4.32, 5.21], [1.48, 0.32, 8.92]]}}, "density": {"method": "The volume that VASP's r²SCAN+rVV10 gave after the learned potential's quench.", "known_error": "It was 4% from the measured density (root mean square) in 45 oxide glasses and dense films.", "g_per_cm3": 2.8}, "thermal_conductivity": {"method": "Calculated by the harmonic theory of Allen and Feldman, in r²SCAN+rVV10 without spin, by our plane-wave PAW DFT code. That relaxed the cell's atoms again at its volume, to 0.003 eV/Å, and found its force constants by perturbation theory, at 500 eV and Γ. They were interpolated to 4×4×4 wavevectors, with the long-ranged forces of the Born charges. A mode's diffusivity sums its couplings to the others by the heat flux, and we gave that sum's delta function a Gaussian's standard deviation of 1.5 meV, which is four spacings of the lower half of the modes. The modes have Bose–Einstein statistics, and the structure is frozen at every temperature. Anharmonicity, the long free paths of sound waves, any electrons' heat and a film's interfaces are left out.", "known_error": "It usually reads low, and it failed its check on films. For about 55 bulk oxide glasses at room temperature, it gave a median 0.8 of the measured value, and 0.65 to 1.1 for eight in ten. About a quarter of those were measured as diffusivities, which we multiplied by our own heat capacities. For 19 oxide and nitride films the median was 0.8 too, but that range was 0.5 to 1.6, and it predicted the changes between one laboratory's films no better than assuming none. In–Zn and In–Ga–Zn oxides read 0.45 to 0.75, and no oxide of Hf or Zr could be checked. Other temperatures are nearly unchecked, and the cold values can be much lower still, as Si₃N₄'s was at 100 K.", "at_300_k_w_per_m_k": 1.05, "along_x_y_and_z_at_300_k_w_per_m_k": [1.09, 1.03, 1.02], "by_temperature_w_per_m_k": {"100 K": 0.515, "150 K": 0.72, "200 K": 0.864, "250 K": 0.968, "300 K": 1.05, "400 K": 1.15, "500 K": 1.21, "600 K": 1.25}}, "dielectric_response": {"method": "Perturbation theory in r²SCAN+rVV10 by our DFT code, on a shifted 2×2×2 mesh, with the ions' part from the harmonic modes at Γ. One soft mode can dominate that part in a cell.", "known_error": "These weren't themselves checked against measurements. In 356 oxide cells both constants were a median 2% above those of a method in VASP, whose static constant erred by about 25% against measured oxides. That one was 1.6 to 1.8 times too high for five of nine films with much La or Zr, and only 0.4 to 0.6 of the four highest measured constants, those of Nb₂O₅, SrTa₂O₆, LaLuO₃ and a bismuth borate.", "electronic_dielectric_constant": 2.91, "static_dielectric_constant": 7.39, "mean_born_charges_e": {"Al": 2.95, "O": -1.86, "Si": 3.47, "Ti": 4.05}}, "run_times": ["r²SCAN+rVV10 relaxation, perturbation theory with a field and Allen–Feldman sums in our DFT code (98 atoms): 411 s on 16 vCPUs (AMD EPYC)."]}